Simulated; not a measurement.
{"film": "amorphous Ga–Zn oxide (Ga:Zn = 1:5)", "defect": "one H in an oxygen vacancy", "series": "Single H atoms in oxygen vacancies in amorphous Ga–Zn oxide (Ga:Zn = 1:5), from site to site", "method": "Plane-wave PAW DFT in our DFT code, at the one k-point (¼, ¼, ¼) and at the film's own fixed lattice. r²SCAN found the structures, with the middle of a smooth cutoff at 330 eV in the searches and then at 540 eV. HSE06, DD-PBE0 and HISS are single points at those structures, at 510 eV. DD-PBE0 has 1/ε∞ = 0.288 of exact exchange, by the film's calculated ε∞, and HISS is a double range-separated hybrid. An even number of electrons was relaxed without spin, and then tested for a lower magnetic state in r²SCAN, but in the hybrids only at saddles with a narrow gap. \"HSE06, relaxed\" is no single point, but has each structure converged again in HSE06. At each charge DFT relaxed starting structures about the site, and for a full shell that stayed there a learned potential proposed more. The lowest form at the site was taken, which needn't be the lowest in the cell. Where hops were searched, it then settled, step by step, into any lower minimum that it reaches with its electrons kept, either over less than 0.2 eV or, if that minimum is no hop away, by a way no higher than its lowest hop. Values are for the settled form unless they say otherwise. Only forms with the H on metal were searched, and a hydroxyl beside trapped electrons may lie lower. Further electrons count as the defect's if a metal within 4.2 Å of the H has a good share of them, so their trap may be a new bond beside it. Some starts at −1 moved metals or an O by 1 to 3 Å to make room for one, and how fast such a form arises is unknown. The learned potential followed up only the first round of those starts, and only where that gave a new or lower form. A formation energy has the Fermi level at the conduction edge, counts O from ½O₂ and H from ½H₂ at rest, and has Kumagai and Oba's correction for a charge's images. A level (q/q′) is the Fermi level at which those charges tie. Levels are counted from the same method's conduction edge in the perfect cell, with its atoms at rest, so a negative one is in the gap and a positive one in the band. That edge is at Γ, from a 2×2×2 mesh. Electrons that spread over more than a quarter of the atoms are the band's, and give no value. Atoms' shares and charges, lengths and harmonic wavenumbers are r²SCAN's. A free energy adds the ideal gas and three modes for each atom that comes or goes, and no other change in the film's vibrations or edges. To see whether the glass itself had relaxed, each full shell's form was undone, with any missing O put back in the best of up to 25 holes. A form one hop away wasn't, and may include such a gain. It's the end of one of the lowest few hops, and others may end lower. In, Ga and Zn count as bonded to O within 2.65, 2.35 and 2.5 Å, and to H within 2.45, 2.2 and 2.25. A bond to O is broken or made if it passes that by 0.15 Å on both sides. Coordinates are in Å from the O, the vacant site, the H or the middle of two H.", "film's_making": "The film is modelled by 7 cubic, periodic and stoichiometric cells of 150 atoms, with no surface and no hydrogen of their own. A learned potential cooled each from a melt, at 30 K/ps from 1,900 to 700 K, at no pressure. Most compositions were cooled more slowly, but those like this one then tend to crystallise. 1 more of this film's cells was dropped for beginning to crystallise. r²SCAN relaxed the cells to zero pressure, though a cube keeps a shear stress of about 1 GPa, and aged them: it put a vacancy (neutral, and +2) or a proton at each O, or a hydride beside each metal atom, relaxed, undid that and relaxed again, and kept any form that was over 0.04 eV lower with no O–O or metal–metal bond. A wider search can still find lower ones. A sputtered or ALD film isn't made so, and its structure may differ.", "known_errors": "At 34 sites r²SCAN's search was repeated with twice the effort and another seed. Of their 60 forms, 49 kept their energy within 0.05 eV. Seven came out lower, by up to 0.4 eV (about 30% of r²SCAN's gap), and four higher, by up to 0.75. Forms in five compositions were relaxed again in cells eight times as large, in r²SCAN at the lower cutoff and with no new search. Some bare vacancies then gave their electrons to the band, and fell by 0.4 to 1.5 eV (30% of r²SCAN's gap or more), so the small cell can hold forms that a film wouldn't. They were all three neutral ones whose filled level lay within 0.3 eV of the conduction edge, three of 13 from there to 0.7, and seven of nine at +1 within 0.6, but none of 13 deeper forms. With electrons kept at the defect, 39 levels moved by 0.05 eV (root mean square; 4% of that gap), and 81 formation energies by 0.06, but 20 others, in which more than five atoms move over 0.5 Å, by 0.18 (15%). At the same structures, 16 r²SCAN levels differed in VASP by 0.04 eV, and 40 formation energies by 0.07 (root mean squares; 3 and 5% of the gap). From each method's conduction edge, 29 levels lay on average 0.57 eV higher in r²SCAN than in the RPA with G₀W₀'s edge, and 0.40 higher in HSE06 (19 and 14% of G₀W₀'s gap). DD-PBE0's and HISS's differed from the RPA's by 2 and 5% of it (root mean squares), though their gaps are 17% wider. Those tests were made before starts that rearrange the film were added at −1. With about twice the starts, that form's energy then stayed within 0.05 eV at 11 of 16 sites, fell at two, by up to 0.7 eV (about half of r²SCAN's gap), and rose at three, by up to 0.5. In cells eight times as large, 20 forms with two electrons trapped beside one H were relaxed again too. Five of the nine whose filled level lay over r²SCAN's conduction edge or within 0.3 eV of it gave them to the band, but none of 11 deeper ones. With their electrons kept, their levels moved by 0.05 eV (root mean square; 3% of r²SCAN's gap). ", "lab_check": "We found no measured thermodynamic level or formation energy of this defect in an amorphous film, so those and their trends with composition are unchecked. In crystalline ZnO, r²SCAN makes H on an O site a shallow donor, as is observed. Five of hydrogen's harmonic wavenumbers in crystalline ZnO and In₂O₃ were 5.3% from measured ones in r²SCAN (root mean square, with the stretches' anharmonicity taken out), which just misses our bar of 5%. This defect's two were 8% low and 5% high. HSE06's gap of amorphous InGaZnO₄ is 21% under measured ones, and DD-PBE0's and HISS's are 8 to 9% over.", "cell": {"atoms": "Ga12 Zn60 O78", "side_Å": 12.34, "film's_density_g/cm³": 5.27}, "site": "cell 5, site 117 (Zn4), an O that was chosen at random, apart from its cell's others", "that_O_in_the_perfect_film": {"its_metals_(and_how_many_O_each_has)": "Zn at 1.90 Å (4 O), Zn at 1.95 Å (4 O), Zn at 1.99 Å (4 O), Zn at 2.06 Å (4 O)", "Bader_charge_e": -1.29, "electron's_potential_energy_over_the_mean_at_O_eV": -0.23, "atoms_within_3.5_Å_xyz": "O 0.00 0.00 0.00; Zn -0.26 0.55 1.80; Zn -0.17 -1.94 -0.02; Zn -0.62 1.13 -1.52; Zn 1.91 0.11 -0.78; O 1.34 1.47 -2.08; O 2.66 0.93 0.76; O -2.38 0.32 -1.72; Zn -3.02 0.60 0.30; O -1.31 -2.49 -1.54; Zn 1.72 2.61 0.98; O 2.63 -1.58 -1.16; O -2.24 1.28 2.04; O -0.13 -0.76 3.22; O -1.75 -2.46 1.36; O 0.91 -2.97 1.24; O 0.41 2.32 2.43"}, "cell's_gap_eV": {"r²SCAN": 1.3, "HSE06": 2.52, "DD-PBE0": 3.59, "HISS": 3.4, "HSE06, relaxed": 2.54}, "calculated_static_permittivity_in_the_correction": 11.1, "charges": [{"charge": "+1", "starting_structures": "28", "hydrogen_is": "H on metal", "hydrogen": [{"nearest_O_Å": 2.932, "its_metals": "Zn at 1.63 Å (3 O), Zn at 1.85 Å (3 O)", "Bader_charge_e": -0.43}], "from_the_chosen_site_Å": 0.3, "film's_change": {"furthest_move": "O by 0.96 Å", "move_over_0.5_Å": "1 O and 4 Zn", "bonds_broken": "3 Zn–O", "bonds_made": "4 Zn–O"}, "atoms_within_3.5_Å_xyz": "H 0.00 0.00 0.00; Zn -0.20 0.56 1.52; Zn 0.41 -1.74 -0.46; Zn 2.36 0.43 -1.42; O 2.71 1.04 0.37; Zn -0.74 1.48 -2.48; O -1.07 -2.25 -1.68; Zn -2.92 0.79 0.10; O -2.31 0.52 -1.93; O 2.37 -1.48 -1.29; O 0.01 -0.62 3.03; O -1.67 -2.34 1.27; O -2.12 1.40 1.85; O 1.19 1.67 -2.41; O 1.04 -2.84 1.03; O 0.51 2.36 2.18; Zn 1.74 2.70 0.66; Zn -2.63 -2.17 -0.34; Zn 1.46 -1.81 2.61", "H's_wavenumbers_cm⁻¹": [1478, 798, 592], "formation_energy_eV": {"r²SCAN": 3.41, "HSE06": 3.57, "DD-PBE0": 4.07, "HISS": 4.21, "HSE06, relaxed": 3.58}, "of_which_the_images'_correction_in_r²SCAN_eV": 0.09, "a_lower_form_one_hop_away": {"hop": "from H on metal to a hydroxyl", "barrier_in_r²SCAN_eV": 1.42, "formation_energy_eV": {"r²SCAN": 3.24, "HSE06": 3.37, "DD-PBE0": 3.9, "HISS": 4.12, "HSE06, relaxed": 3.36}}, "to_add_for_a_free_energy_eV": {"for its O, against 0.2 bar of O₂": {"100 °C": -0.39}, "for its H, against 0.05 bar of H₂": {"100 °C": 0.29}, "note": "Those two gases can't be in equilibrium together. In H₂, water sets a far lower potential for O, which wasn't calculated."}}, {"charge": "0", "starting_structures": "9, of which 3 gave electrons to the conduction band", "hydrogen_is": "H on metal", "hydrogen": [{"nearest_O_Å": 2.557, "its_metals": "Zn at 1.59 Å (3 O), Zn at 1.88 Å (4 O)", "Bader_charge_e": -0.42}], "trapped_electrons": {"of_the_highest_filled_level": "Zn with 3 O has 20% (and gains 0.31 e), Zn with 3 O has 18% (and gains 0.28 e)", "closest_of_those_metals": "Zn–Zn at 2.60 Å, against 3.01 in the perfect film"}, "from_the_chosen_site_Å": 1.08, "film's_change": {"furthest_move": "Zn by 0.77 Å", "move_over_0.5_Å": "3 Zn", "bonds_broken": "2 Zn–O", "bonds_made": "3 Zn–O"}, "trapped_electrons'_Kohn–Sham_level_eV": {"r²SCAN": 0.18, "HSE06": -0.37, "DD-PBE0": -1.31, "HISS": -0.88, "HSE06, relaxed": -0.44}, "formation_energy_eV": {"r²SCAN": 4.55, "HSE06": 4.52, "DD-PBE0": 4.58, "HISS": 4.86, "HSE06, relaxed": 4.51}}, {"charge": "−1", "starting_structures": "70, of which 32 gave electrons to the conduction band, 3 trapped their charge elsewhere in the film and 6 went to another place or bonding", "hydrogen_is": "H on metal", "hydrogen": [{"nearest_O_Å": 2.633, "its_metals": "Zn at 1.65 Å (3 O), Zn at 1.70 Å (3 O), Zn at 2.09 Å (2 O)", "Bader_charge_e": -0.45}], "trapped_electrons": {"of_the_highest_filled_level": "Zn with 3 O has 19% (and gains 0.59 e), Zn with 2 O has 14% (and gains 0.50 e)", "closest_of_those_metals": "Zn–Zn at 2.46 Å, against 3.39 in the perfect film"}, "from_the_chosen_site_Å": 1.38, "film's_change": {"furthest_move": "Zn by 0.71 Å", "move_over_0.5_Å": "2 Zn", "bonds_broken": "2 Zn–O", "bonds_made": "1 Zn–O"}, "atoms_within_3.5_Å_xyz": "H 0.00 0.00 0.00; Zn -0.13 -1.52 0.63; Zn 1.53 0.70 0.25; Zn -1.14 1.73 0.31; O -1.74 -1.93 -0.44; O 1.14 2.22 -0.87; O 2.61 -0.81 -0.19; O -2.73 0.93 -0.58; Zn -2.51 -0.67 -1.71; Zn -0.85 1.32 2.73; Ga 2.02 -2.06 -1.41; O 2.18 1.47 1.90; O 0.59 -2.22 2.30; O 0.85 -3.12 -0.41", "H's_wavenumbers_cm⁻¹": [1545, 1099, 524], "trapped_electrons'_Kohn–Sham_level_eV": {"r²SCAN": -0.29, "HSE06": -1.01, "DD-PBE0": -1.96, "HISS": -1.54, "HSE06, relaxed": -0.98}, "formation_energy_eV": {"r²SCAN": 4.69, "HSE06": 4.32, "DD-PBE0": 3.92, "HISS": 4.26, "HSE06, relaxed": 4.3}, "of_which_the_images'_correction_in_r²SCAN_eV": 0.12, "to_add_for_a_free_energy_eV": {"for its O, against 0.2 bar of O₂": {"100 °C": -0.39}, "for its H, against 0.05 bar of H₂": {"100 °C": 0.31}, "note": "Those two gases can't be in equilibrium together. In H₂, water sets a far lower potential for O, which wasn't calculated."}}], "level_(+1/−1)_from_the_conduction_edge_eV": {"r²SCAN": 0.64, "HSE06": 0.37, "DD-PBE0": -0.08, "HISS": 0.03, "HSE06, relaxed": 0.36}, "that_level_with_the_lower_forms_one_hop_away_eV": {"r²SCAN": 0.72, "HSE06": 0.47, "DD-PBE0": 0.01, "HISS": 0.07, "HSE06, relaxed": 0.47}, "stable_charge_at_the_conduction_edge,_before_any_hop": {"r²SCAN": "+1", "HSE06": "+1", "DD-PBE0": "−1", "HISS": "+1", "HSE06, relaxed": "+1"}, "those_methods_agree_on_it": false, "formation_energy_of_this_site's_vacancy_with_no_H,_before_any_settling_elsewhere,_by_charge_eV": {"+2": {"r²SCAN": 3.86, "HSE06": 4.27, "DD-PBE0": 5.29, "HISS": 5.53, "HSE06, relaxed": 4.27}, "0": {"r²SCAN": 3.8, "HSE06": 3.65, "DD-PBE0": 3.75, "HISS": 4.13, "HSE06, relaxed": 3.63}}, "energy_of_filling_it_from_H₂,_for_each_H,_with_electrons_at_the_conduction_edge_eV": {"from charge 0 to +1": {"r²SCAN": -0.4, "HSE06": -0.08, "DD-PBE0": 0.32, "HISS": 0.07, "HSE06, relaxed": -0.06}, "from charge +2 to +1": {"r²SCAN": -0.45, "HSE06": -0.7, "DD-PBE0": -1.22, "HISS": -1.32, "HSE06, relaxed": -0.7}}, "notes": ["At charge 0, in r²SCAN, HSE06 and relaxed HSE06, the highest filled level lies over the conduction edge or within 0.6 eV of it, so in a larger cell the band may take its electrons.", "At charge −1, in r²SCAN, the highest filled level lies over the conduction edge or within 0.3 eV of it, so in a larger cell the band may take its electrons.", "In DD-PBE0, the other charge is the stable one after that hop."], "note_on_the_runs": "A run of rough relaxations has up to four, with the time of all and the steps of the longest.", "run_times": ["rough r²SCAN relaxations of a search, in our DFT code, 53 runs (150 atoms): 59 to 1,081 s each on 4 vCPUs (AMD EPYC, Intel Xeon).", "relaxations with a learned potential, and not DFT, 2 runs (150 atoms): 5 to 7 s each on one shared H100.", "r²SCAN relaxation and single point, in our DFT code, 4 runs (150 atoms): 146 to 242 s each on 8 vCPUs (AMD EPYC, Intel Xeon).", "single points in HSE06, DD-PBE0, HISS, with the search for lower states, in our DFT code, 3 runs (150 atoms): 47 to 121 s each on one H100.", "HSE06 relaxation and single point, in our DFT code, 3 runs (150 atoms): 23 to 65 s each on one H100.", "r²SCAN force constants by finite differences, in our DFT code, 3 runs (150 atoms): 154 to 169 s each on 8 vCPUs (AMD EPYC).", "the molecule O₂ in each method, in our DFT code (2 atoms): 270 s on 8 vCPUs (AMD EPYC).", "the molecule H₂ in each method, in our DFT code (2 atoms): 46 s on one H200.", "single points in HSE06, DD-PBE0, HISS, with the search for lower states, in our DFT code (150 atoms): 496 s on 16 vCPUs (AMD EPYC).", "HSE06 relaxation and single point, in our DFT code (150 atoms): 290 s on 16 vCPUs (AMD EPYC).", "single points in r²SCAN, HSE06, DD-PBE0, HISS, with the search for lower states, in our DFT code (150 atoms): 4,962 s on 16 vCPUs (Intel Xeon).", "single points in HSE06, with the search for lower states, in our DFT code (150 atoms): 33 s on one H100."]}